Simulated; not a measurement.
{"formula": "ThMoTe2O9", "space_group": "C2/c", "property": "relaxed structure and formation energy", "method": {"name": "r²SCAN", "program": "our DFT code", "known_error": "On oxides and halides in our tests, it missed measured formation enthalpies by 0.07 eV per atom and volumes by 1% on average. Its competing phases and elements may have used any of our builds. Put on one zero, their energies agreed within 0.13 meV per atom in nine of ten, but about one magnetic run in fifty ended in another state."}, "notes": ["A learned potential took the relaxation's first steps, and DFT finished it. No distortion of lower symmetry was looked for, except any that an order of spins or orbitals brings, so the crystal may be unstable against one.", "The values with spin–orbit coupling rest on a further run, with no atom moved. All the others leave it out. In our tests on ThN and ThTe, the coupling raised the formation energy by 0.01 eV per atom in our DFT code, but by 0.06 and 0.03 in VASP.", "The hull is built from a list of measured and predicted phases of these elements, in the same method. Most of those were relaxed by a learned potential and then loosely by DFT, which in a few left the potential's cell as it was.", "In our tests the cohesive energies of 22 transition metals missed by 0.4 eV per atom on average, and a compound carries its elements' errors in proportion.", "In our tests the cohesive energies of Th to Cm missed by up to 1 eV per atom.", "A label such as Te1 counts that element's sites, in the structure's order.", "The formation energy is relative to fcc Th, bcc Mo, trigonal Te and O₂ molecules.", "Our list of phases has no other structure of this formula, so none was compared.", "Thorium has no stable isotope, so this crystal is radioactive.", "In a wide-gap oxide of Ti, V, Nb, Ta, Mo or W, the gap in r²SCAN is typically 0 to 15% below the measured edge of absorption, by our tests."], "structure": {"cell": {"a": 21.486, "b": 7.094, "c": 10.95, "beta": 110.68}, "sites": [["Th", "8f", 0.1528, 0.1541, 0.4766], ["Mo", "8f", 0.0402, 0.2223, 0.095], ["Te", "8f", 0.1091, 0.3345, 0.7824], ["Te", "8f", 0.2375, 0.4245, 0.1668], ["O", "8f", 0.036, 0.4588, 0.1384], ["O", "8f", 0.044, 0.1534, 0.4956], ["O", "8f", 0.0772, 0.1035, 0.2467], ["O", "8f", 0.0916, 0.202, 0.0015], ["O", "8f", 0.1408, 0.4551, 0.3858], ["O", "8f", 0.1556, 0.3704, 0.6651], ["O", "8f", 0.1829, 0.1597, 0.8828], ["O", "8f", 0.2121, 0.0001, 0.1645], ["O", "8f", 0.2452, 0.1496, 0.4061]], "relaxed_in": "r²SCAN", "before_relaxation": {"source": "a measured one from the Crystallography Open Database", "space_group": "C2/c", "cell": {"a": 21.431, "b": 7.046, "c": 10.923, "beta": 110.33}, "sites": [["Th", "8f", 0.1526, 0.1527, 0.4768], ["Mo", "8f", 0.04, 0.2146, 0.094], ["Te", "8f", 0.1089, 0.333, 0.784], ["Te", "8f", 0.2363, 0.423, 0.1663], ["O", "8f", 0.0335, 0.4492, 0.1373], ["O", "8f", 0.0447, 0.1466, 0.5004], ["O", "8f", 0.077, 0.0967, 0.2477], ["O", "8f", 0.093, 0.204, 0.002], ["O", "8f", 0.14, 0.4543, 0.3848], ["O", "8f", 0.1535, 0.3714, 0.6631], ["O", "8f", 0.1832, 0.1624, 0.8845], ["O", "8f", 0.2137, 0.0014, 0.1656], ["O", "8f", 0.246, 0.1473, 0.4076]]}}, "values": {"formation_energy_eV_per_atom": -2.135, "energy_above_hull_meV_per_atom": 0, "cohesive_energy_eV_per_atom": 5.34, "band_gap_eV": 3.58, "gap_is_direct": false, "least_direct_gap_eV": 3.63, "density_g_per_cm3": 6.19, "volume_Å3_per_atom": 15.01, "magnetic_order": "none", "formation_energy_with_spin_orbit_eV_per_atom": -2.126, "band_gap_with_spin_orbit_eV": 3.56, "least_direct_gap_with_spin_orbit_eV": 3.62, "dimensions_of_bonding": 3, "is_polar": false, "nearest_neighbours_Å": {"Mo–O": 1.75, "Te–O": 1.85, "Th–O": 2.28}, "neighbours": {"Th": "9 O at 2.28 to 2.90 Å", "Mo": "4 O at 1.75 to 1.80 Å [MoO₄ tetrahedron, angles 104 to 115°]", "Te1": "4 O (3 at 1.85 to 2.01 and 1 at 2.31 Å)", "Te2": "4 O at 1.86 to 2.28 Å", "O1": "1 Mo at 1.75 Å and 1 Te at 2.31 Å (Mo–O–Te 135°)", "O2 and O3": "1 Mo at 1.78 to 1.80 Å and 1 Th at 2.42 to 2.49 Å", "O4": "1 Mo at 1.76 Å and 1 Th at 2.90 Å", "O5 and O8": "1 Te at 1.85 to 1.86 Å and 1 Th at 2.28 to 2.33 Å", "O6": "2 Te at 1.90 and 2.28 Å (132° apart) and 1 Th at 2.56 Å", "O7": "2 Te at 2.01 and 2.06 Å (127° apart) and 1 Th at 2.63 Å", "O9": "1 Te at 1.88 Å and 2 Th at 2.37 and 2.53 Å"}, "shortest_distances_of_other_pairs_Å": {"Mo–Mo": 3.84, "Th–Mo": 3.97}, "lowest_mixture_of_other_formulas": [{"formula": "Th2MoO4(Te2O6)(TeO3)", "space_group": "P2_1/c", "share_of_atoms": 0.487, "formation_energy_eV_per_atom": -2.302, "structure_is_from": "the Materials Project"}, {"formula": "ThMo2O8", "space_group": "Pbca", "share_of_atoms": 0.282, "formation_energy_eV_per_atom": -2.703, "structure_is_from": "the Materials Project"}, {"formula": "TeO2", "space_group": "P4_32_12", "share_of_atoms": 0.231, "formation_energy_eV_per_atom": -1.056, "structure_is_from": "the Materials Project"}], "energy_above_that_mixture_meV_per_atom": -7}, "measured": ["Measured at an unlisted temperature: a = 21.431 Å, b = 7.046 Å, c = 10.923 Å and β = 110.33° (Xiao et al., Inorganic Chemistry, 2015; COD 1520058). The relaxed volume is 1.0% larger. In the measured cell, the relaxed fractional coordinates put every atom within 0.09 Å of its measured place.", "Measured: volume 14.87 Å³/atom (293 K, diffraction)."], "notes_on_the_results": {"notes": ["Through its 9 O, Th shares edges with 1 Th and 2 Te, and corners with 3 Mo and 4 Te. Through its 4 O, Mo shares corners with 3 Th and 1 Te. Through its 4 O, Te1 shares corners with 3 Th, 1 Mo and 2 Te (Te–O–Te 127 to 132°). Through its 4 O, Te2 shares edges with 2 Th, and corners with 1 Th and 2 Te (Te–O–Te 127 to 132°).", "The relaxed crystal is itself among the listed phases, one from the Materials Project, and the Materials Project or the COD lists a sample in its space group.", "No moments survive from a start with parallel spins.", "The band gap is indirect, from the zone-boundary point k = (1, 0, 0) to Γ. The least direct gap lies at a point near k = (0.57, 0, −0.07). Here k is in the reciprocal axes of the conventional cell."]}, "run_times": {"relaxation_and_ground_state": ["The learned potential PET-MAD, first guess at the structure, which DFT may not use (52 atoms): 21 s on 4 vCPUs (AMD EPYC).", "Our DFT code, r²SCAN single point, 3 runs (52 atoms): from 53 s (9 k-points) to 61 s (72 k-points) on 4 vCPUs, summing to 2.8 min.", "Our DFT code, r²SCAN relaxation (52 atoms, 16 k-points, 10 steps): 6 s on one H100 GPU.", "Our DFT code, r²SCAN single point with band energies (52 atoms, 16 k-points, bands at 35 k-points): 5.5 min on 4 vCPUs (AMD EPYC 7R43).", "Our DFT code, r²SCAN single point with band energies (52 atoms, 16 k-points, bands at 21 k-points): 19 s on 16 vCPUs (AMD EPYC).", "Our DFT code, r²SCAN+SOC single point with band energies (52 atoms, 9 k-points, bands at 12 k-points): 66 s on 16 vCPUs (Intel Xeon).", "Together these used 57 vCPU-minutes and 6 s of an H100."]}}